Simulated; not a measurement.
{"formula": "InPaV2O8", "space_group": "I-4", "property": "magnetic ordering temperature, exchange couplings and magnons", "method": {"name": "r²SCAN fit to collinear orders' energies, with a classical Monte Carlo", "program": "The DFT code and UppASD 6.0.2", "known_error": "On insulators in our tests, it came within a quarter of the measured ordering temperature for 8 of 17, and was mostly too high."}, "notes": ["The couplings are from the energies of collinear orders, with the relaxed crystal held. 15 runs were made, in cells of up to 24 atoms. The k-meshes have 60 to 128 points.", "The magnons are from linear spin-wave theory without anisotropy.", "The Curie–Weiss temperature is much rougher than an ordering temperature, and can have the wrong sign where couplings compete.", "A coupling's neighbours are the number of such pairs that an atom of its first site has, on average.", "With the same couplings, quantum spins S would have mean-field and Curie–Weiss temperatures (S + 1)/S times as large as these classical ones.", "An element's sites are numbered as they come in the structure.", "The values leave out spin–orbit coupling.", "The remaining notes are on the crystal's structure and ground state.", "Few compounds of Pa have been made, so a missing competing phase is likelier than usual.", "r²SCAN can choose the wrong magnetic order, or give one to a crystal that really has none."], "caution": "The crystal's structure or ground state is in some doubt; see the notes after the results.", "structure": {"cell": {"a": 5.03, "c": 10.928}, "sites": [["In", "2a", 0, 0, 0], ["Pa", "2c", 0, 0.5, 0.25], ["V", "2b", 0, 0, 0.5], ["V", "2d", 0, 0.5, 0.75], ["O", "8g", 0.1713, 0.2387, 0.83], ["O", "8g", 0.1746, 0.7408, 0.4185]], "relaxed_in": "r²SCAN", "starting_structure": "a calculated one from the Alexandria database"}, "values": {"curie_temperature_K": 36, "mean_field_temperature_K": 44, "curie_weiss_temperature_K": 43, "model_keeps_the_order": true, "magnon_bandwidth_meV": 32, "spin_wave_stiffness_meV_Å2": 95, "exchange_stiffness_pJ_per_m": 0.55, "mean_spins_with_what_they_induce_μB": {"V1": 1.0, "V2": 1.0}, "chief_couplings": [{"pair": "V1–V2", "distance_Å": 3.71, "neighbours": 4, "J_meV": 1.23}, {"pair": "V1–V2", "distance_Å": 6.25, "neighbours": 4, "J_meV": 0.46}, {"pair": "V1–V1", "distance_Å": 5.03, "neighbours": 4, "J_meV": 0.09}, {"pair": "V1–V1", "distance_Å": 6.52, "neighbours": 8, "J_meV": 0.25}, {"pair": "V2–V2", "distance_Å": 5.03, "neighbours": 4, "J_meV": 1.13}, {"pair": "V2–V2", "distance_Å": 6.52, "neighbours": 8, "J_meV": 0.05}, {"pair": "V2–V2", "distance_Å": 7.11, "neighbours": 4, "J_meV": 0.34}]}, "ground_state": {"method": "r²SCAN", "program": "dft", "energy_above_hull_meV_per_atom": 66, "magnetic_order": "ferromagnetic"}, "notes_on_the_results": {"notes": ["They are fitted to E = −Σ J e·e over pairs of unit vectors, so a positive J favours parallel spins. There are 8 couplings, out to 7.1 Å, which take in those of longer bonds. Of the couplings, 1 is too small to tell from none, and taken as none. The fit has no separate term for one bond within that reach, at 6.25 Å, so its coupling is either missing or taken in by others. The fit misses the energies by 0.01 meV per spin, where those energies span 6.8 meV per spin.", "All of one atom's couplings add up to: V1 +9.12, V2 +13.0 meV.", "In the model this order is stable against every small turn, so no spiral, canting or other order lies lower.", "The remaining notes are on the crystal's structure and ground state.", "Without a U, the gap in r²SCAN of a compound with moments on an open d shell can be several times too narrow."]}, "run_times": {"this_property": ["r²SCAN single point, 5 runs (spin-polarised): from 19 s (12 atoms, 128 k-points) to 36 s (24 atoms, 64 k-points) on 4 vCPUs (Intel Xeon), summing to 2.4 min.", "r²SCAN single point, 10 runs (24 atoms, spin-polarised): from 20 s (64 k-points) to 62 s (80 k-points) on 16 vCPUs (Intel Xeon), summing to 5.7 min.", "UppASD, classical Heisenberg Monte Carlo temperature scan with the model's ground state and spin waves (2 spins and 22 couplings per cell, supercells of some thousands of spins): 22 s on 16 vCPUs (AMD EPYC).", "Together these used 1.8 vCPU-hours."]}}